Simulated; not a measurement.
{"formula": "KPaBr5", "space_group": "C2/c", "property": "magnetic ground state among collinear orders", "method": {"name": "r²SCAN+rVV10", "program": "dft", "known_error": "On compounds of Ce, Yb and the actinides in our tests, it told rightly whether a magnet has a net moment or is an antiferromagnet in 29 of 41, and gave moments to 30 of 43 that have no magnetic order. Its competing phases and elements may have used any of our builds. Put on one zero, their energies agreed within 0.13 meV per atom in nine of ten, but about one magnetic run in fifty ended in another state."}, "notes": ["The moments are spins alone, and a site's is that within a sphere whose radius is about 0.4 of its atom's shortest bond.", "The values with spin–orbit coupling rest on a further run, with no atom moved and the spins started along c. All the others leave it out.", "Few compounds of Pa have been made, so a missing competing phase is likelier than usual.", "A partly filled 5f shell has several states in r²SCAN, and a calculation can end in one that is up to 0.1 eV per atom above the lowest, with another gap and another ranking of the magnetic orders.", "The moments on protactinium are the spins alone, without the orbital moment, which opposes the spin and is usually as large or larger. The real moments on protactinium, and their order, may be quite different, or they may vanish.", "r²SCAN puts the filled 5f levels of protactinium too high and the empty ones too low, so the real gap may be much wider than r²SCAN's, as it was by 1.5 to 2 eV in our tests of three dioxides.", "With spin–orbit coupling a gap in r²SCAN+rVV10 is usually too narrow, so it needn't be nearer the real one than the gap without."], "caution": "Some of these results are doubtful; see the notes after them.", "structure": {"cell": {"a": 12.323, "b": 7.869, "c": 11.523, "beta": 114.29}, "sites": [["K", "4e", 0, 0.4907, 0.25], ["Pa", "4a", 0, 0, 0], ["Br", "4e", 0, 0.057, 0.25], ["Br", "8f", 0.1094, 0.3135, 1.0248], ["Br", "8f", 0.2148, 0.1576, 0.626]], "relaxed_in": "r²SCAN+rVV10", "starting_structure": "a calculated one from the Alexandria database"}, "values": {"magnetic_order": "antiferromagnetic", "kind_of_order_is_decided_in_this_method": true, "net_moment_μB_per_formula_unit": 0.0, "site_moments_μB": {"Pa": [0.96, -0.96]}, "with_spin_orbit": {"sizes_of_spin_moments_μB": {"Pa": 0.89}}, "without_it_on_the_same_k_points": {"sizes_of_spin_moments_μB": {"Pa": 0.96}}, "list_of_orders": [{"order": "the ground state's order (spins opposed in all of the Pa–Pa pairs at 5.76 Å and none at 7.31 Å)", "energy_meV_per_magnetic_atom": -0.5}, {"order": "spins opposed in all of the Pa–Pa pairs at 5.76 Å and all at 7.31 Å", "energy_meV_per_magnetic_atom": -0.5}, {"order": "spins opposed in half of the Pa–Pa pairs at 5.76 Å and none at 7.31 Å", "energy_meV_per_magnetic_atom": -0.3}, {"order": "spins opposed in half of the Pa–Pa pairs at 5.76 Å and half at 7.31 Å", "energy_meV_per_magnetic_atom": -0.2}, {"order": "parallel spins", "energy_meV_per_magnetic_atom": 0}]}, "ground_state": {"method": "r²SCAN+rVV10", "program": "dft", "energy_above_hull_meV_per_atom": 67}, "notes_on_the_results": {"notes": ["By their coarse meshes of k-points, the list's energies can be several meV off.", "The lowest orders that were compared lie within 1 meV per magnetic atom of each other, so in this method the crystal would order only below about 10 K, if at all, unless other pairs of spins couple more strongly.", "The crystal's relaxation moved far from the starting structure.", "Spins are opposed in all of the Pa–Pa pairs at 5.76 Å and in none at 7.31 Å. The spins form alternating (001) layers, 5.3 Å apart. The pairs that Br bridges at over 140° are Pa–Br–Pa at 5.76 Å (162°), all opposed.", "This is the lowest state found from 13 collinear starts. The list's distances and energies, per Pa, are from rougher runs with fewer k-points, on the structure relaxed from parallel spins. With the full k-points, and relaxed only where that promised a gain, this state lies 0.5 meV per Pa below parallel spins. Relaxing this order promised next to no gain, so its structure is the one to which the parallel start relaxed. The list leaves out further states, from −0.2 up."]}}